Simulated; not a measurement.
{"formula": "Ag2HgSnTe2Se2", "space_group": "C2", "property": "surface energy and band edges", "of": {"face": "(1 1 0)", "terminations": ["half a plane of Hg, with Te at 0.52 Å beneath it as cut", "half a plane of Hg, with Se at 0.91 Å beneath it as cut"]}, "method": {"name": "r²SCAN+rVV10 on a slab", "program": "dft"}, "notes": ["The cut leaves half of one plane on each side, and a face that ends in a whole plane can have very different values.", "The cut breaks 2.3 Ag–Se (2.60 Å), 2.3 Ag–Te (2.80 Å), 2.3 Hg–Se (2.76 Å) and 2.3 Hg–Te (2.79 Å) bonds per nm², for the two new faces together.", "The slab's two sides differ, so its energy and stress are their means, and any pair of numbers is in the order of the terminations.", "The slab is bare and stoichiometric. A learned potential (PET-OMat) chose its cut and starting positions, from which r²SCAN+rVV10 relaxed it, with its middle held.", "The values leave out spin–orbit coupling.", "The remaining notes are on the crystal's structure and ground state.", "r²SCAN+rVV10 puts Cu's and Ag's filled d levels too high, so such a compound's gap is typically 0.6 to 1.1 eV too narrow, and can close.", "With spin–orbit coupling a gap in r²SCAN+rVV10 is usually too narrow, so it needn't be nearer the real one than the gap without."], "caution": "Some of these results are doubtful; see the notes after them.", "structure": {"cell": {"a": 13.912, "b": 6.209, "c": 6.188, "beta": 115.49}, "sites": [["Ag", "4c", 0.248, 0, 0.2865], ["Hg", "2a", 0, 0.5561, 0], ["Sn", "2b", 0, 0.0571, 0.5], ["Te", "4c", 0.1367, 0.7865, 0.861], ["Se", "4c", 0.1193, 0.2726, 0.3583]], "relaxed_in": "r²SCAN+rVV10", "starting_structure": "a calculated one from the Open Quantum Materials Database", "slab": {"atoms": 64, "thickness_A": 22.3, "surface_cell": {"a": 7.62, "b": 11.71, "gamma": 103.6}}}, "values": {"mean_surface_energy_J_per_m2": null, "ionisation_energy_eV": null, "electron_affinity_eV": null}, "ground_state": {"method": "r²SCAN+rVV10", "program": "dft", "energy_above_hull_meV_per_atom": 39, "magnetic_order": "none"}, "notes_on_the_results": {"notes": ["More than 3.5 Å below the face, neighbouring atoms move 0.5 Å against each other as the slab relaxes, so it may no longer be a piece of this crystal. So its figures are unreliable, and none is given as a value.", "The remaining notes are on the crystal's structure and ground state.", "The crystal's relaxation moved far from the starting structure."], "on_the_method": {"known_error": "None applies, since it gives no value."}}, "run_times": {"this_property": ["The learned potential PET-OMat, first guess at the structure, which DFT may not use (8 atoms): 13 s on 4 vCPUs (Intel Xeon).", "The learned potential PET-OMat, screening and relaxations of candidate slabs, 3 runs (at most 128 atoms): from 67 s (1 face) to 4.1 min (15 faces) on 16 vCPUs, summing to 6.4 min.", "r²SCAN+rVV10 relaxation in a fixed cell, 11 runs (cell with vacuum): from 61 s (32 atoms, 16 k-points, 6 steps) to 8.5 min (64 atoms, 18 k-points, 8 steps) on 16 vCPUs (AMD EPYC), summing to 33 min.", "r²SCAN+rVV10 single point, 25 runs: from 26 s (16 atoms, 105 k-points) to 6.6 min (64 atoms, 40 k-points, cell with vacuum) on 16 vCPUs (AMD EPYC), summing to 57 min.", "r²SCAN+rVV10 single point, 2 runs: 38 s (8 atoms, 150 k-points) and 47 s (24 atoms, 9 k-points, cell with vacuum) on 4 vCPUs (AMD EPYC).", "r²SCAN+rVV10 single point with band energies, 4 runs (cell with vacuum): from 61 s (32 atoms, 25 k-points, bands at 16 k-points) to 4.0 min (64 atoms, 12 k-points, bands at 17 k-points) on 16 vCPUs (AMD EPYC), summing to 12 min.", "r²SCAN+rVV10 single point with band energies, 2 runs (8 atoms, bands at 1 k-point): 10 s (75 k-points) and 14 s (60 k-points) on 4 vCPUs (AMD EPYC).", "HSE06 single point with band energies, 2 runs (8 atoms, 60 k-points): 45 s (bands at 1 k-point) and 47 s (bands at 5 k-points) on 16 vCPUs (AMD EPYC).", "HSE06 single point, 2 runs: 2.2 min (8 atoms, 60 k-points) and 14 min (24 atoms, 9 k-points, cell with vacuum) on 16 vCPUs (AMD EPYC).", "HSE06 single point, 2 runs (48 atoms, 6 k-points, cell with vacuum): 56 min to 3.8 h each on 32 vCPUs (AMD EPYC).", "Together these used 185 vCPU-hours.", "These runs were for 5 cuts of its faces together."]}}